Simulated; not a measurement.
{"formula": "Ti3Mn2Pd", "space_group": "P4/mmm", "property": "plasma frequency and Fermi velocity", "method": {"name": "r²SCAN", "program": "The DFT code and BoltzTraP2 26.3.1", "known_error": "In our tests on 28 metals, its plasma frequencies missed the measured ones by 13% in the median and were mostly too high, most of all in the magnets Fe and FeSn, at 1.7 and 2.6 times the measured."}, "notes": ["BoltzTraP2 interpolated the bands from 544 irreducible k-points. The sums over the Fermi surface are at 300 K, without spin–orbit coupling. The plasma frequency is Drude's, unscreened. All electrons are taken to have one mean free path λ, which isn't calculated. Correlations that make electrons heavier are left out."], "values": {"plasma_frequency_eV": 3.13, "rms_fermi_velocity_1e5_m_per_s": 4.72, "resistivity_times_mean_free_path_1e-16_ohm_m2": 25.1, "lowest_plasma_frequency_eV": 2.59, "highest_plasma_frequency_eV": 3.37, "resistivity_times_mean_free_path_along_best_axis_1e-16_ohm_m2": 22.6, "resistivity_times_mean_free_path_along_worst_axis_1e-16_ohm_m2": 32.3}, "structure": {"cell": {"a": 3.011, "c": 9.145}, "sites": [["Ti", "1a", 0, 0, 0], ["Ti", "2g", 0, 0, 0.3117], ["Mn", "2h", 0.5, 0.5, 0.167], ["Pd", "1d", 0.5, 0.5, 0.5]], "relaxed_in": "r²SCAN", "starting_structure": "a calculated one from the Open Quantum Materials Database"}, "ground_state": {"method": "r²SCAN", "program": "dft", "energy_above_hull_meV_per_atom": 0, "magnetic_order": "none"}, "notes_on_the_results": {"notes": ["The plasma frequency is 3.37 eV in the ab plane and 2.59 along c, with a root mean square of 3.13. On their own k-mesh, these sums have 0.23 states per eV and atom at the Fermi level.", "The resistivity times λ is 22.6 × 10⁻¹⁶ Ω m² in the ab plane and 32.3 along c, with a harmonic mean of 25.1."]}, "run_times": {"this_property": ["r²SCAN single point with band energies, 4 runs (6 atoms, 486 k-points): from 10 s (bands at 98 k-points) to 19 s (bands at 320 k-points) on 4 vCPUs (AMD EPYC), summing to 65 s.", "r²SCAN single point with band energies (6 atoms, 486 k-points, bands at 544 k-points): 11 s on 16 vCPUs (AMD EPYC).", "BoltzTraP2, band interpolation and Boltzmann transport, 3 runs (6 atoms, 8 bands): from 5 s (98 irreducible k-points) to 9 s (544 irreducible k-points) on 4 vCPUs (AMD EPYC), summing to 19 s.", "Together these used 8.5 vCPU-minutes."]}}